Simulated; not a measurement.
{"property": "core-level binding energies and their shifts (XPS)", "surface": "bare CoSi₂(111), ending in a Si–Co–Si trilayer", "species": "NH (imidogen), adsorbed whole. Its N is bonded to 3 Si of the surface, in a hollow with no atom of the next layer beneath it. Within the slab 3 Co–Si bonds opened and 4 Co–Si bonds formed.", "structure_from": "r²SCAN+rVV10 in our DFT code relaxed it, after a search with a learned potential. It's the lowest structure found in which the adsorbate stays whole, and its reactions, which may lead lower, weren't searched for. In that functional it lies at -4.84 eV from the clean slab and the free adsorbate.", "series": ["Core levels after adsorption of NHx on bare CoSi₂(111), ending in a Si–Co–Si trilayer, changing the number of H", "Core levels after adsorption of NH on bare silicides and aluminides, changing the compound"], "slab": "The slab was cut from the bulk crystal, with 3 Si–Co–Si trilayers. The lowest is held at the bulk's places. Here its cell has 54 Si, 27 Co, N and H in all, on 1.10 nm², which makes 0.91 of the added species per nm².", "definition": "A binding energy is the energy that takes one electron out of that atom's core shell, with the other electrons relaxed and the nuclei held, as in the main line of an X-ray photoelectron spectrum (XPS). It counts from the Fermi level. For a shift from a gas, the clean face's work function is added. A shift is this line less the other, so that a positive one is a higher binding energy. Its initial-state part is the change in the depth of the shell's Kohn–Sham level without a hole, and its final-state part is the rest, which is negative where the hole is better screened. Satellites, multiplets and vibrations are left out.", "method": "Plane-wave PAW DFT in VASP 6.6.1, in r²SCAN, RPBE and PBEsol, all on that one structure, with a cutoff of 450 eV, real-space projectors, Gaussian smearing of 0.15 eV, a shifted 3×3 mesh, and the Coulomb kernel cut off across the vacuum. The PAW files are Si_GW, Co, N_GW and H. Each energy is the difference of two self-consistent total energies, with and without the hole (ΔSCF). The hole is spherical and has no spin, and the rest of the core is frozen. The runs have no spin. The electron goes to the Fermi level. Our own classical correction, for a charge and its mirror image with the calculated dipole, takes out the repulsion of the hole's periodic images. Charges are Bader's, from critic2, and count the hole's own. They're only a rough guide to a shift, since a hole makes its atom's basin swell, and the border between two atoms of one element moves easily. So a species' gain of Bader electrons overstates what the hole draws from the slab, most of all where its atom is bonded to the surface. A bond here is a distance within about 0.4 Å of the sum of two covalent radii.", "scale": "The calculation gives only differences, so each functional is made to match one measured line of each element, which no shift depends on: N 1s at 405.52 eV in NH3 gas (as given by Jana and Herbert, 2023); Si 2p3/2 at 107.1 eV in SiH4 gas (our estimate from the 107.3 eV that Ozaki et al., 2016 give for Si 2p, which we take for the doublet's centre); Co 2p3/2 at 778.06 eV from the Fermi level in CoTe₂ (as given by Shelke et al., 2025).", "known_errors": "Our lab check was on faces of metals, clean and with atoms or small molecules. r²SCAN missed 19 measured shifts of the substrate's own top atoms by 0.07 eV on average, or 20% of their mean size (RPBE by 0.06 eV and PBEsol by 0.06 eV), and by 0.1 at most, and had the right sign in 15 of the 15 of 0.2 eV or more. It missed 34 binding energies by 0.20 eV on average, or 0.05% (RPBE by 0.26 eV and PBEsol by 0.27 eV), and by 0.7 at most. In a change of those from one species or surface to another it missed by 0.29 eV, or 23% of the changes' mean size. That met our own marks. It had no case like this one, with such a species on this sort of substrate, so these values' errors may be larger. The scale of Co is set in a metallic crystal, and carries over to other materials less well. On such scales r²SCAN's binding energies of gases were off from measurements by -0.1 to +0.1 eV for Sn, -1.2 to -0.3 eV for Ti, -1.1 to -0.3 eV for Cr, +0.3 to +0.4 eV for Fe and +0.2 to +0.9 eV for Co (at most 0.3%), and no other element was tested. A distance between such a line and another element's has that error too, and shifts between like compounds should be surer. On the molecules by which we chose the PAW files, r²SCAN's shifts differed on average from those of all-electron PySCF, whose whole core relaxes, by 0.04 eV for N (1%; 8 molecules; 0.02 eV in the final-state part alone), 0.18 eV for Si (7%; 6 molecules; 0.11 eV in the final-state part alone) and 0.04 eV for Co (5%; 2 molecules; 0.17 eV in the final-state part alone). In tests on Al, Cu or Ru, a line moved by 0.02 eV on average and 0.07 at most with the holes twice as far apart, at the same coverage (6 holes, in PBEsol); by 0.01 eV on average and 0.02 at most with a finer k-mesh (6 holes, in PBEsol); by 0.04 eV on average and 0.14 at most with a cutoff of 600 eV and exact projectors (6 holes, in r²SCAN). At the top of a tall species the holes' distance moved one by 0.11 eV. No thicker slab of a metal was tested. No shift of a surface species from a free molecule was checked against measurements, and such a one also has the error of the face's vacuum level. The lines are for this coverage, and include the field of the species in the other cells. In three PBEsol tests outside metals, a quarter of the coverage moved a line by 0.14 to 0.37 eV, or 14 to 27% of the species' change to the vacuum level. A line also depends on its structure: bonds 0.02 Å shorter moved one molecule's Hf 4f by 0.22 eV.", "substrate": {"about": "Its own lines are of a hole in a supercell of 81 atoms of the bulk crystal, at the slab's calculated lattice. The scales' crystals have lattices of their own, so even a pure metal's line can differ a little from the one that sets its scale.", "binding_energy_eV": {"Co 2p3/2": {"r²SCAN": 778.54, "RPBE": 778.61, "PBEsol": 778.59}, "Si 2p3/2": {"r²SCAN": 99.39, "RPBE": 99.5, "PBEsol": 99.58}}, "clean_face's_work_function_eV": {"r²SCAN": 5.29, "RPBE": 5.06, "PBEsol": 5.2}, "work_function_with_the_species_in_r²SCAN_eV": 4.86}, "lines": [{"line": "N 1s", "atom": "N1", "which_is": "N in NH, bonded to H, and to 3 Si of the surface", "atoms_like_it_with_itself": 1, "bond_lengths_ang": {"H": [1.02], "surface Si": [1.95, 1.96, 1.99]}, "height_over_the_clean_face's_outermost_heavy_atom_ang": 0.7, "binding_energy_eV": {"r²SCAN": 398.18, "RPBE": 398.16, "PBEsol": 398.33}, "shifts": [{"from": "free NH3's N bonded to 3 H", "eV": {"r²SCAN": -2.05, "RPBE": -2.3, "PBEsol": -1.99}, "initial-state_part_in_r²SCAN_eV": 2.89, "final-state_part_in_r²SCAN_eV": -4.94}], "in_r²SCAN": {"bader_charge_without_and_with_the_hole_e": [-1.92, -1.59], "species'_gain_of_bader_electrons_with_the_hole": 0.46, "correction_for_the_hole's_images_already_included_eV": 0.0}}, {"line": "Si 2p3/2", "atom": "Si2", "which_is": "surface Si bonded to 2 Co and 2 Si, and to N of the species", "atoms_like_it_with_itself": 2, "bond_lengths_ang": {"Co": [2.33, 2.33], "Si": [2.49, 2.5], "species N": [1.96]}, "height_over_the_clean_face's_outermost_heavy_atom_ang": 0.0, "binding_energy_eV": {"r²SCAN": 99.4, "RPBE": 99.49, "PBEsol": 99.62}, "shifts": [{"from": "the substrate's own line", "eV": {"r²SCAN": 0.01, "RPBE": 0.0, "PBEsol": 0.05}, "initial-state_part_in_r²SCAN_eV": 0.24, "final-state_part_in_r²SCAN_eV": -0.23}], "in_r²SCAN": {"bader_charge_without_and_with_the_hole_e": [0.64, -0.14], "correction_for_the_hole's_images_already_included_eV": 0.0}}, {"line": "Si 2p3/2", "atom": "Si3", "which_is": "surface Si bonded to 3 Co, and to N of the species", "atoms_like_it_with_itself": 1, "bond_lengths_ang": {"Co": [2.32, 2.32, 2.37], "species N": [1.99]}, "height_over_the_clean_face's_outermost_heavy_atom_ang": 0.2, "binding_energy_eV": {"r²SCAN": 99.48, "RPBE": 99.55, "PBEsol": 99.69}, "shifts": [{"from": "the substrate's own line", "eV": {"r²SCAN": 0.09, "RPBE": 0.06, "PBEsol": 0.11}, "initial-state_part_in_r²SCAN_eV": 0.29, "final-state_part_in_r²SCAN_eV": -0.2}], "in_r²SCAN": {"bader_charge_without_and_with_the_hole_e": [0.75, 0.1], "correction_for_the_hole's_images_already_included_eV": 0.0}}], "agreement_of_the_functionals": {"shifts_whose_sign_they_agree_on": 1, "shifts_whose_sign_they_disagree_on": 0, "other_shifts_within_0.1_eV_of_zero_in_one_or_more": 2, "their_mean_span": "0.14 eV, or 19% of the shifts' mean size"}, "clean_face's_top_atoms'_binding_energies_in_r²SCAN_eV": ["Si bonded to 3 Co and 3 Si, 0.0 Å deep: 98.54", "Si bonded to 4 Co and 3 Si, 1.4 Å deep: 99.23", "Si bonded to 4 Co, 2.9 Å deep: 99.33"], "structure": {"about": "In Å, with z along the outward normal. The atoms with lines are numbered, and the rest of the species and the slab's nearest atoms follow.", "cell_ang": [[11.259, 0.0, 0.0], [-5.629, 9.75, 0.0], [0.0, 0.0, 20.0]], "atoms": ["N1 0.00 0.00 0.00", "Si2 -1.55 -0.95 -0.73", "Si3 0.00 1.92 -0.54", "H 0.00 -0.02 1.02", "Si 1.54 -0.94 -0.74", "Co -1.79 3.12 -1.39", "Co 1.80 3.12 -1.39", "Co -1.86 -3.19 -1.30", "Co -3.66 -0.11 -1.28", "Co 0.00 2.06 -2.91", "Si 0.00 -2.21 -2.22", "Si -1.98 1.02 -2.21", "Si 1.98 1.02 -2.21", "Si 0.00 4.39 -2.10", "Si -3.79 -2.23 -2.17", "Si 0.00 -0.12 -3.78"]}, "run_times": ["the ground state of a slab in VASP, in PBEsol and then RPBE and then r²SCAN (83 atoms): 1,217 s on 16 vCPUs (Intel Xeon).", "a core hole of a slab in VASP, in PBEsol and then RPBE and then r²SCAN, 3 runs (83 atoms): 922 to 1,835 s each on 16 vCPUs (AMD EPYC, Intel Xeon)."]}